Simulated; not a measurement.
{"formula": "NbIr2Zn", "space_group": "I4/mmm", "property": "electric field gradients and quadrupole couplings", "method": {"name": "r²SCAN", "program": "dft", "known_error": "These runs use's own PAW data, which differ from the ground state's."}, "notes": ["The gradients are for atoms at rest. Vzz is the tensor's principal value of largest size. A coupling is the size of eQVzz/h, for the isotope's tabulated quadrupole moment Q (Stone, IAEA, INDC(NDS)-0833, 2021).", "Spin–orbit coupling is left out, which can move the gradients at and beside Ir. In our tests it moved some heavy elements' by next to nothing, and Bi's in Bi₂Se₃ by over half."], "caution": "Some of these results are doubtful; see the notes after them.", "values": {"sites": {"Nb": {"Vzz_1e21_V_per_m2": -1.93, "asymmetry": 0.0, "isotope": "93Nb", "quadrupole_coupling_size_MHz": 14.9, "highest_NQR_line_MHz": 2.48}, "Ir": {"Vzz_1e21_V_per_m2": 10.4, "asymmetry": 0.0, "Vzz_axis": "along c", "isotope": "191Ir", "quadrupole_coupling_size_MHz": 206, "highest_NQR_line_MHz": 103}, "Zn": {"Vzz_1e21_V_per_m2": 0.04, "asymmetry": 0.0, "isotope": "67Zn", "quadrupole_coupling_size_MHz": 0.122, "highest_NQR_line_MHz": 0.037}}}, "structure": {"cell": {"a": 4.071, "c": 7.169}, "sites": [["Nb", "2a", 0, 0, 0], ["Ir", "4d", 0, 0.5, 0.25], ["Zn", "2b", 0, 0, 0.5]], "relaxed_in": "r²SCAN", "starting_structure": "a calculated one from the Alexandria database"}, "ground_state": {"method": "r²SCAN", "program": "dft", "energy_above_hull_meV_per_atom": 0, "magnetic_order": "none"}, "notes_on_the_results": {"notes": ["By Löwdin's projections in the DFT code, Ir's d orbitals hold 8.10 electrons, and dxy + dx²−y² − (dxz + dyz)/2 − dz² is −0.09, with z along the axis of Vzz. These counts move charge from anions to cations, so they compare only between sites with like neighbours, and to about 0.03 electron. A positive imbalance makes Vzz more positive, but uneven p orbitals, which aren't counted, often outweigh it.", "The gradient at Ir is less sure than the known error says.", "At Nb and Zn, a coarser mesh of k-points may change the gradient by up to a quarter, or by 0.04 × 10²¹ V/m² where it is small."]}, "run_times": {"this_property": ["r²SCAN single point with electric field gradients (4 atoms, 18,000 k-points): 1.9 min on 4 vCPUs (Intel Xeon).", "r²SCAN single point with electric field gradients on a coarser k-mesh as a check (4 atoms, 6,400 k-points): 22 s on 4 vCPUs (Intel Xeon).", "r²SCAN single point (4 atoms, 3,456 k-points): 17 s on 4 vCPUs (AMD EPYC).", "Together these used 10 vCPU-minutes."]}}